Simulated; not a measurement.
{"formula": "CsH2PO4", "space_group": "P2_1/m", "property": "orbital make-up of the electronic states", "method": {"name": "r²SCAN, with Löwdin's projections of the states", "program": "our DFT code", "known_error": "In our tests on 61 crystals, our DFT code and VASP agreed within 0.05 eV on a centre and 1 point on a share nine times in ten, but another choice of orbitals often changes a share by 10 to 60% of itself, and typically moves a centre by 0.1 eV, or by 0.3 for an early metal's d and 0.7 for a metal's p."}, "notes": ["Our DFT code projects the states on free atoms' orbitals, made orthogonal by Löwdin's method, and our own script averages over energy, so counts and shares are approximate.", "A shell's centre is the mean energy of the middle 80% of its filled states, over all its element's atoms, and its marks are the means around their 10% and 90% points. Its count includes its share of the bonds, so a formally empty shell has one too.", "What a shell has below the lowest energy that is counted, as in the 2s bands of N, O and F, is left out, so its count can be short.", "Energies are from the valence-band top, and states are counted down to −12 eV, or −17 for Cs 5p. A shell may have gaps between its marks, so its centre is a mean and needn't be a level. Weight in a distant band can pull a mark far out, and the centre too.", "The shares of the highest filled and the lowest empty state are means over any states that are degenerate with them. Those within 0.3 eV can differ, since a flatter band nearby can outweigh that state.", "The empty d shell of Cs isn't projected on, so the other atoms' shares take in part of that weight.", "These states are calculated without spin–orbit coupling, which would split Cs 5p.", "The remaining notes are on the crystal's structure and ground state.", "A measured crystal that otherwise matches it is reported with a distortion to a lower symmetry, which the calculated one lacks.", "The gap in r²SCAN is typically 20 to 30% too narrow, by our tests."], "caution": "Some of these results are doubtful; see the notes after them.", "values": {"filled_shells": {"Cs 5p": {"electrons_per_atom": 6.0, "centre_eV": -5.77, "lower_mark_eV": -6.0, "upper_mark_eV": -4.8}, "H 1s": {"electrons_per_atom": 0.4, "centre_eV": -7.78, "lower_mark_eV": -9.4, "upper_mark_eV": -4.6}, "P 3p": {"electrons_per_atom": 1.1, "centre_eV": -5.05, "lower_mark_eV": -7.8, "upper_mark_eV": -2.5}, "O 2p": {"electrons_per_atom": 5.1, "centre_eV": -2.7, "lower_mark_eV": -7.2, "upper_mark_eV": -0.4}}, "shares_within_0.3_eV_of_the_valence_band_top_percent": {"O 2p": 99, "the rest": 1}, "shares_within_0.3_eV_of_the_conduction_band_bottom_percent": {"H 1s": 3, "O 2p": 2, "the rest": 94}, "shares_of_the_highest_filled_state_percent": {"O 2p": 99, "the rest": 1}, "shares_of_the_lowest_empty_state_percent": {"H 1s": 3, "O 2p": 1, "the rest": 95}}, "structure": {"cell": {"a": 4.916, "b": 6.296, "c": 7.907, "beta": 108.39}, "sites": [["Cs", "2e", 0.4717, 0.25, 0.7341], ["H", "2a", 0, 0, 0], ["H", "2e", 0.676, 0.25, 0.3502], ["P", "2e", 0.028, 0.25, 0.2325], ["O", "2e", 0.3477, 0.25, 0.3191], ["O", "2e", 0.8908, 0.25, 0.3885], ["O", "4f", 0.0851, 0.5486, 0.8792]], "relaxed_in": "r²SCAN", "starting_structure": "a calculated one from the Materials Project"}, "ground_state": {"method": "r²SCAN", "program": "our DFT code", "energy_above_hull_meV_per_atom": 5, "magnetic_order": "none"}, "notes_on_the_results": {"notes": ["The highest energy at which Cs 5p holds most of the states is −5.38 eV, with no empty range between that and the next filled states.", "The rest of the states lies in shells that aren't named, such as most elements' outer s, or in no orbital, as between the atoms. At the conduction-band bottom it is so large that the named shells are a poor description. Most metals' empty p shells aren't projected on, so their neighbours' counts and shares take in part of that weight.", "The remaining notes are on the crystal's structure and ground state.", "The crystal lies 5 meV per atom above another structure of this formula, one from the Materials Project in space group P2_1/c."]}, "run_times": {"this_property": ["Our DFT code, r²SCAN single point with density of states (16 atoms, 96 k-points, 864-point k-mesh for the density of states): 19 s on 16 vCPUs (AMD EPYC)."]}}